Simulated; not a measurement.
{"reaction": "[MoOF₃(OH)(H₂O)] + H⁺ + e⁻ ⇌ [MoOF₃(H₂O)₂]", "what": "Reduction of Mo(VI) with 3 × fluoride, at a net charge of 0, to Mo(V), with a proton for each electron", "ligand": {"name": "fluoride", "as_a_neutral_molecule": "HF", "SMILES_without_its_movable_protons,_and_with_its_donors_numbered": "[F-:1]"}, "about": "An equilibrium in water at 25 °C and infinite dilution, of the sort that decides what wet etches, cleans and polishes dissolve and keep in solution. A complex here has one central atom, and is given in its lowest form found, with whatever number of bound waters that has. Ions and ligands are crossed to fill series, so many of these species would really precipitate, polymerise or react further, or form too slowly to be seen, and none of that is considered.", "series": ["Reduction of M(VI) with 3 × fluoride, at a net charge of 0, to M(V), with a proton for each electron", "Reduction of Mo(VI) with 3 × L, at a net charge of 0, to Mo(V), with a proton for each electron", "Reduction of Mo(VI) with n × fluoride, at a net charge of 0, to Mo(V), with a proton for each electron", "Reduction of Mo(VI) with 3 × fluoride, at a net charge of q, to Mo(V), with a proton for each electron"], "method": {"solvent": "There are two models of the water, both inside a continuum. The fuller one gives each solute 12 explicit outer waters, beyond any that are bound to its centre. The other has no outer waters. The continuum has no hydrogen bonds, and hydrates small or highly charged ions too weakly, so without outer waters a reaction that neutralises charge is often too favourable by many powers of ten.", "structures": "The learned potential OrbMol-v2, with a cheap continuum and corrections from DFT, searched the number of bound waters, the donors, the protons' places, the shape and the conformation. The lowest forms were then relaxed in B3LYP-D4 by PySCF, in C-PCM water with SMD's radii, with def2-SVP on H to F, def2-TZVP on heavier atoms (less the main groups' f functions), and diffuse functions on N, chalcogens and halogens. They were ranked by their free energy in ωB97M-V, the main method, less 8 kJ/mol for each bound water, which is our estimate of its gain from outer waters. The lowest was given outer waters, as were any close second and any likely form with one or two more bound waters, which may last only among outer ones. The lowest of those was then taken, by that method and the potential's vibrations, or by DFT's own where those were in doubt. It's used in every method. The model with no outer waters uses the form from which that cluster was begun, which needn't be its own lowest. Except under its clusters, a species is described below as it is with no outer waters.", "outer_waters": "The learned potential searched about 250 arrangements of the outer waters on that form, and B3LYP-D4 relaxed the whole of the likeliest cluster in which the solute keeps its protons and ligands. Its vibrations are from one-sided differences of DFT's forces, less the potential's estimate of their anharmonic error. A solute X has the chemical potential of X(H₂O)₁₂, less that of (H₂O)₁₂ at a twelfth of the liquid's concentration. One minimum so stands for the liquid's many arrangements. Bound waters may come off as it relaxes, which leaves more than 12 outer ones, and those further ones are subtracted at water's own chemical potential. The solute's conformation isn't searched again among the waters, so it may keep an inner hydrogen bond that they would really open. A free ligand, or an ion with only water's ligands, usually has the mean of two or three independent searches. Any CCSD(T) value with outer waters is ωB97M-V's, plus what CCSD(T) changes in the reaction without them, in which each proton is for this counted as H₃O⁺ less H₂O. There is none if a species has another form among the waters.", "free_energies": "All methods share the terms for nuclear motion: a rigid rotor with B3LYP-D4's unscaled harmonic vibrations, from differences of its forces, with Grimme's free-rotor entropy for modes under about 100 cm⁻¹. Small imaginary wavenumbers, which waters' nearly free turns often give, count as real. The terms include the spin's multiplicity and the symmetry number, which for a complex and its clusters is that of its donors on the nearest ideal polyhedron, halved if it's chiral and its ligand isn't. A linear complex has the whole molecule's, if that is larger. Other forms, conformers and orbital degeneracy aren't counted. Solutes are at 1 mol/L, and water is the pure liquid.", "stand_ins": "So it searched again, with a closed-shell element standing in for the centre, for the outer waters of [MoOF₃(OH)(H₂O)], and for the outer waters of [MoOF₃(H₂O)₂]. DFT relaxed both results with the real element, and the second was taken if it was clearly lower or a new form.", "energies": "Final energies are single points by PySCF, in the def2-TZVPD basis with density fitting, in SMD's continuum of water at 25 °C, with SMD18's radii for Br and I and at least 2 Å for each metal. Elements past Kr have def2's scalar-relativistic core potentials, and there is no other relativity, no spin–orbit coupling and no counterpoise correction. The second continuum is C-PCM, with 1.2 times the van der Waals radii (1.32 Å for H, and at least 2.4 Å for metals) and no surface tensions. The values in a vacuum are on the same structures. There most ions with two or more negative charges don't bind their last electrons, which only the basis holds in. Open shells are unrestricted. Several fillings of the centre's open shell were tried where its levels lie close.", "water": "With outer waters, a water molecule's chemical potential is the step from (H₂O)₁₂ to (H₂O)₁₃, by the means of about 16 searches of each. Without them, it's that of one molecule in the continuum, at 55.34 mol/L.", "electrons": "The electron is at the standard hydrogen electrode, with H₂ gas at 1 bar calculated in the same method.", "properties": "Charges, spins and Wiberg's bond orders are of ωB97M-V's orbitals in SMD, in intrinsic atomic orbitals that are built on the free atoms' Hartree–Fock orbitals. The frontier levels are that calculation's too, where the lowest empty one is often a diffuse state, and the dipole is about the centre of mass.", "tests": "Of 464 species that were searched again with twice the starts, 13 came out over 14 kJ/mol lower with outer waters, which is 2.5 powers of ten in a constant, and 13 as much higher. The largest fall was 25 kJ/mol. Of 925 searches of outer waters on ions that had several, 1 ended over 25 kJ/mol above their middle one, or the lower of two. Such a stray is left out, but wouldn't be noticed in a complex with a ligand, which nearly always has only one. In 189 reactions with no outer waters, ωB97M-V/def2-QZVPPD was 2.9 kJ/mol from the main method on average (4.2% of their free energies' mean size). In 189 reactions with no outer waters, ωB97M-V by Psi4 was 0.9 kJ/mol from the main method on average (1.3% of their free energies' mean size).", "runs": "The runs below include those on rival forms, whose warnings needn't apply to the forms that are used."}, "doubts": ["Some of these results are doubtful; see the notes after them."], "results": [{"model": "with 12 outer waters", "equation": "[MoOF₃(OH)(H₂O)] + H⁺ + e⁻ ⇌ [MoOF₃(H₂O)₂]", "known_error": "Against 76 potentials that were measured, or follow from measured constants, ωB97M-V's values with 12 outer waters were 0.20 V off on average (34% of their mean size), with a mean error of +0.12. The other methods' average misses were: PBE0-D3(BJ) 0.19, r²SCAN-D4 0.31, CCSD(T) 0.08 (on 12). Between like-charged cases that differ only in the ion or the ligand, the 104 changes were off by 35% of their measured mean size, and 96% of the 83 of 0.2 V or more had the right sign. Within one oxidation state, the 46 changes were off by 14% of their measured mean size, and 100% of the 35 of 0.2 V or more had the right sign. The check of ωB97M-V, whose marks were 0.3 V, 50% and 85%, was passed. For the 4 with this case's charges, the mean error was +0.08. Too few have this ion or this ligand to give an error for those.", "scatter": "Independent searches of one solute's outer waters scatter by about 6 kJ/mol, which here is a standard deviation of about 0.08 in the value.", "standard potential against the hydrogen electrode, in V": {"ωB97M-V": 1.15, "PBE0-D3(BJ)": 1.02, "r²SCAN-D4": 0.57}, "agreement": "The 3 methods agree in sign, and span 0.58, or 50% of ωB97M-V's value. They share the structures and the model of the water, whose errors aren't in that spread."}, {"model": "with no outer waters", "equation": "[MoOF₃(OH)(H₂O)] + H⁺ + e⁻ ⇌ [MoOF₃(H₂O)₂]", "known_error": "Against 76 potentials that were measured, or follow from measured constants, ωB97M-V's values with no outer waters were 0.47 V off on average (83% of their mean size), with a mean error of +0.43. The other methods' average misses were: PBE0-D3(BJ) 0.36, r²SCAN-D4 0.27, LC-ωPBE-D3(BJ) 0.44, CCSD(T) 0.29 (on 12). Between like-charged cases that differ only in the ion or the ligand, the 104 changes were off by 29% of their measured mean size, and 99% of the 83 of 0.2 V or more had the right sign. Within one oxidation state, the 46 changes were off by 18% of their measured mean size, and 100% of the 35 of 0.2 V or more had the right sign. The check of ωB97M-V, whose marks were 0.3 V, 50% and 85%, was missed. For the 4 with this case's charges, the mean error was +0.25. Too few have this ion or this ligand to give an error for those.", "standard potential against the hydrogen electrode, in V": {"ωB97M-V": 0.82, "PBE0-D3(BJ)": 0.64, "r²SCAN-D4": 0.19, "LC-ωPBE-D3(BJ)": 0.89}, "agreement": "The 4 methods agree in sign, and span 0.70, or 85% of ωB97M-V's value. They share the structures and the model of the water, whose errors aren't in that spread.", "in_another_continuum": {"ωB97M-V in C-PCM": 0.79}}], "change_per_unit_of_pH_V": -0.059, "free_energy's_parts_kJ_per_mol, with H₂ as the reductant": {"ωB97M-V energy in a vacuum": -48.7, "ωB97M-V SMD solvation": -54.0, "B3LYP-D4 nuclear motion, with spin and symmetry": 23.5, "total with no outer waters": -79.2, "ωB97M-V change to the model with outer waters": -32.0, "total with 12 outer waters": -111.2}, "species": [{"species": "[MoOF₃(OH)(H₂O)]", "spin": "singlet", "coordination_number": 6, "shape": "distorted octahedral", "opposite_each_other": ["F and F", "F and OH", "H₂O and O"], "bonds_to_the_centre": [{"donor": "F", "B3LYP-D4_lengths_Å": [1.889, 1.889, 1.902], "ωB97M-V_bond_orders": [0.65, 0.65, 0.62]}, {"donor": "O", "B3LYP-D4_lengths_Å": [1.664], "ωB97M-V_bond_orders": [1.96]}, {"donor": "OH", "B3LYP-D4_lengths_Å": [1.853], "ωB97M-V_bond_orders": [1.02]}, {"donor": "H₂O", "B3LYP-D4_lengths_Å": [2.375], "ωB97M-V_bond_orders": [0.17]}], "ωB97M-V_charges_e": {"Mo": 2.11, "F, on average": -0.52, "O": -0.43, "H₂O": 0.12, "OH": -0.24}, "most_positive_proton": {"on": "O", "ωB97M-V_charge_e": 0.44, "B3LYP-D4_bond_length_Å": 0.976}, "ωB97M-V_levels_eV": {"highest filled": -12.228, "lowest empty": -1.544}, "ωB97M-V_dipole_D": 8.76, "ωB97M-V_SMD_solvation_energy_kJ_per_mol": -90.0, "B3LYP-D4_zero_point_energy_kJ_per_mol": 124.8, "symmetry_number": 1, "searched": {"relaxations by the learned potential": 352, "constitutions ranked by DFT": 13, "forms that DFT began to relax": 10}, "B3LYP-D4_harmonic_wavenumbers_cm⁻¹": "51i 132 153 171 202 236 246 277 278 306 307 370 506 535 582 608 612 639 746 1038 1587 3714 3747 3819", "B3LYP-D4_atoms_Å": "Mo 0.000 0.000 0.000; F 0.984 -1.507 -0.613; F -0.221 0.354 -1.843; F 0.943 -0.289 1.611; O -1.460 -0.713 0.360; O 2.109 0.962 -0.519; O -0.409 1.748 0.460; H 0.217 2.493 0.380; H 2.614 1.336 0.222; H 2.135 1.636 -1.218", "its_clusters_with_outer_waters": [{"hydrogen_bonds_given_to_the_outer_waters": 3, "hydrogen_bonds_taken_from_them": 2, "ωB97M-V_charge_on_them_e": 0.27, "B3LYP-D4_bonds_to_the_centre_Å": {"F": [1.893, 1.898, 1.921], "O": [1.674], "OH": [1.825], "H₂O": [2.314]}, "ωB97M-V_chemical_potential_less_that_with_no_outer_waters_kJ_per_mol": 9.4}], "the_first_cluster's_B3LYP-D4_atoms_Å": "Mo 0.000 0.000 0.000; F 1.525 -0.416 -1.092; F -0.948 0.057 -1.638; F 1.333 0.423 1.282; O -0.403 -1.555 0.473; O 0.575 2.105 -0.769; O -1.247 0.941 0.943; H -1.307 1.948 1.256; H 0.908 2.715 -0.059; H -0.207 2.574 -1.164; O -1.928 -4.078 3.077; H -2.619 -3.515 2.641; H -2.401 -4.819 3.484; O -3.687 -2.291 2.011; H -3.286 -1.495 2.438; H -3.534 -2.166 1.062; O -0.632 -1.968 4.400; H 0.253 -2.016 3.970; H -1.089 -2.773 4.070; O -3.610 1.741 -0.635; H -4.229 2.216 -0.061; H -3.037 1.244 -0.023; O -2.289 2.370 4.243; H -3.175 2.652 4.517; H -2.380 1.413 4.002; O 0.463 -4.448 1.745; H 0.797 -5.334 1.949; H -0.418 -4.397 2.189; O -2.348 -0.198 3.253; H -1.928 0.124 2.430; H -1.666 -0.782 3.682; O -1.649 3.229 -1.827; H -2.416 2.776 -1.392; H -1.793 4.180 -1.707; O -1.422 3.244 1.886; H -2.080 3.798 1.436; H -1.794 3.030 2.792; O 1.248 3.744 1.284; H 0.327 3.732 1.626; H 1.417 4.666 1.039; O 1.760 -2.382 3.022; H 1.385 -3.164 2.545; H 2.454 -2.745 3.592; O -1.249 2.245 -4.400; H -1.555 2.909 -5.036; H -1.421 2.645 -3.518"}, {"species": "[MoOF₃(H₂O)₂]", "spin": "doublet", "spins_tried": ["doublet"], "ωB97M-V_⟨S²⟩": 0.756, "coordination_number": 6, "shape": "distorted octahedral", "opposite_each_other": ["F and F", "F and H₂O", "H₂O and O"], "bonds_to_the_centre": [{"donor": "F", "B3LYP-D4_lengths_Å": [1.921, 1.935, 1.936], "ωB97M-V_bond_orders": [0.61, 0.58, 0.58]}, {"donor": "O", "B3LYP-D4_lengths_Å": [1.667], "ωB97M-V_bond_orders": [1.99]}, {"donor": "H₂O", "B3LYP-D4_lengths_Å": [2.148, 2.361], "ωB97M-V_bond_orders": [0.33, 0.18]}], "ωB97M-V_charges_e": {"Mo": 1.93, "F, on average": -0.59, "O": -0.5, "H₂O, on average": 0.17}, "ωB97M-V_spin_on_the_centre": 0.95, "most_positive_proton": {"on": "O", "ωB97M-V_charge_e": 0.452, "B3LYP-D4_bond_length_Å": 0.974}, "ωB97M-V_levels_eV": {"highest filled": -9.216, "lowest empty": -0.089}, "ωB97M-V_dipole_D": 12.85, "ωB97M-V_SMD_solvation_energy_kJ_per_mol": -144.0, "B3LYP-D4_zero_point_energy_kJ_per_mol": 152.6, "symmetry_number": 1, "searched": {"relaxations by the learned potential": 176, "constitutions ranked by DFT": 6, "forms that DFT began to relax": 9}, "other_forms": [{"form": "[MoOF₃(H₂O)]", "spin": "doublet", "shape": "square pyramidal", "donors": {"F": 3, "H₂O": 1, "O": 1}, "free_energy_above_it_with_no_outer_waters_kJ_per_mol": {"ωB97M-V": 12.1, "PBE0-D3(BJ)": 6.1, "r²SCAN-D4": 12.8, "LC-ωPBE-D3(BJ)": 8.2}}], "B3LYP-D4_harmonic_wavenumbers_cm⁻¹": "98 101 113 126 147 168 189 209 220 251 255 266 358 374 445 538 549 576 586 699 1021 1574 1584 3709 3752 3779 3828", "B3LYP-D4_atoms_Å": "Mo 0.000 0.000 0.000; F 0.687 -1.100 -1.417; F 0.500 -1.378 1.264; F -1.194 0.822 -1.282; O 1.205 1.138 0.187; O -1.253 0.823 1.539; O -1.810 -1.513 -0.094; H -1.399 0.303 2.350; H -2.678 -1.172 -0.364; H -1.973 -2.069 0.685; H -2.115 1.198 1.286", "its_clusters_with_outer_waters": [{"hydrogen_bonds_given_to_the_outer_waters": 4, "hydrogen_bonds_taken_from_them": 4, "ωB97M-V_charge_on_them_e": 0.24, "B3LYP-D4_bonds_to_the_centre_Å": {"F": [1.932, 1.955, 1.957], "O": [1.678], "H₂O": [2.074, 2.298]}, "ωB97M-V_chemical_potential_less_that_with_no_outer_waters_kJ_per_mol": -22.6}], "the_first_cluster's_B3LYP-D4_atoms_Å": "Mo 0.000 0.000 0.000; F 1.244 -0.940 -1.141; F 0.755 -0.978 1.516; F -1.071 0.325 -1.606; O 0.744 1.491 0.200; O -1.625 0.442 1.211; O -1.153 -1.982 -0.147; H -1.894 -0.233 1.924; H -2.132 -1.926 -0.344; H -1.095 -2.564 0.659; H -2.487 0.828 0.839; O 0.880 0.405 3.936; H 0.715 1.313 3.588; H 0.866 -0.156 3.136; O -2.418 -1.276 2.986; H -1.998 -2.141 2.762; H -2.082 -1.013 3.882; O -0.617 -3.968 -2.040; H -0.683 -3.192 -1.440; H -0.509 -3.592 -2.926; O -4.805 -1.007 1.714; H -4.039 -1.142 2.325; H -5.596 -1.294 2.193; O -3.789 -1.965 -0.667; H -3.909 -1.213 -1.287; H -4.240 -1.695 0.167; O -2.817 -5.555 1.158; H -3.031 -5.249 0.236; H -3.672 -5.608 1.613; O -1.248 -3.556 2.030; H -0.438 -3.924 2.414; H -1.820 -4.331 1.774; O -1.295 -0.466 5.313; H -0.488 -0.091 4.871; H -1.740 0.293 5.720; O -3.268 -4.607 -1.356; H -2.351 -4.484 -1.690; H -3.563 -3.689 -1.159; O -3.954 1.314 0.436; H -4.017 1.095 -0.521; H -4.448 0.594 0.888; O -3.708 0.363 -2.157; H -3.993 0.636 -3.042; H -2.728 0.413 -2.148; O 0.427 2.895 2.757; H 0.508 2.596 1.833; H -0.502 3.157 2.846"}], "notes_on_the_results": {"doubts": ["[MoOF₃(OH)(H₂O)]: Other clusters with outer waters were dropped as DFT relaxed them (in 2 attempts, a hydroxide or hydronium ion split off), so any that lasted may be untypical."]}, "run_times": ["a search by a learned potential (OrbMol-v2, with a cheap continuum), with single points by B3LYP-D4 in C-PCM water in PySCF, 2 runs (3 to 13 atoms): 18 to 111 s each on 8 vCPUs (AMD EPYC).", "relaxation of the likeliest forms by B3LYP-D4 in C-PCM water, in PySCF, 3 runs (3 to 10 atoms): 17 to 204 s each on 4 vCPUs (AMD EPYC, Intel Xeon).", "a search by a learned potential (OrbMol-v2, with a cheap continuum), with single points and forces by B3LYP-D4 in C-PCM water in PySCF, 2 runs (13 to 14 atoms): 147 to 193 s each on 8 vCPUs (AMD EPYC).", "vibrations by B3LYP-D4 in C-PCM water, in PySCF, 4 runs (2 to 10 atoms): 5 to 187 s each on 4 vCPUs (AMD EPYC).", "def2-TZVPD single points in PySCF, in four functionals in SMD water, and in ωB97M-V also in C-PCM and a vacuum, 11 runs (2 to 11 atoms): 5 to 311 s each on 4 vCPUs (AMD EPYC, Intel Xeon).", "a search for forms with more bound waters by a learned potential (OrbMol-v2, with a cheap continuum), with single points by B3LYP-D4 in C-PCM water in PySCF (13 atoms): 30 s on 8 vCPUs (AMD EPYC).", "a search of outer waters by a learned potential (OrbMol-v2, with a cheap continuum), 2 runs (46 to 47 atoms): 756 to 893 s each on 32 vCPUs (AMD EPYC).", "relaxation with outer waters by B3LYP-D4 in C-PCM water, in PySCF, 4 runs (46 to 47 atoms): 899 to 1,548 s each on 16 vCPUs (AMD EPYC, Intel Xeon).", "a search of outer waters by a learned potential (OrbMol-v2, with a cheap continuum), with a closed-shell stand-in for the centre, 2 runs (46 to 47 atoms): 962 to 1,109 s each on 32 vCPUs (AMD EPYC, Intel Xeon).", "vibrations with outer waters by B3LYP-D4 in C-PCM water, in PySCF, 4 runs (46 to 47 atoms): 1,338 to 1,711 s each on 32 vCPUs (AMD EPYC, Intel Xeon).", "def2-TZVPD single points in PySCF, in three functionals in SMD water, 2 runs (46 to 47 atoms): 1,142 to 1,291 s each on 16 vCPUs (AMD EPYC, Intel Xeon).", "relaxation of the likeliest forms by B3LYP-D4 in C-PCM water, in PySCF (11 atoms): 284 s on 8 vCPUs (AMD EPYC).", "vibrations by B3LYP-D4 in C-PCM water, in PySCF (11 atoms): 107 s on 16 vCPUs (AMD EPYC).", "relaxation by B3LYP-D4 in C-PCM water, in PySCF (2 atoms): 17 s on 4 vCPUs (AMD EPYC)."]}